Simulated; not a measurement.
{"formula": "SrLaAl3O7", "space_group": "Cmm2", "property": "quasiparticle band gap", "method": {"name": "G₀W₀ from r²SCAN, without phonons or spin–orbit coupling, but for the values that name the coupling", "program": "dft", "known_error": "In our tests on 11 crystals to which it gave over 7 eV, G₀W₀ from r²SCAN missed the measured band gap by 0.45 eV on average and by up to 0.9, and was too wide in all five oxides and too narrow in three of four fluorides."}, "notes": ["r²SCAN puts the empty f levels of La among the d levels and mixes the two, which GW on fixed orbitals can't undo. Where those states form the conduction bottom, the gap can come out too wide. In our tests on eleven such crystals, a start from HSE06 gave from 0.7 eV less to 0.5 more than one from r²SCAN, and 0.2 less in the median, where in other wide gaps it gives 0.2 to 0.5 more.", "For the gap with spin–orbit coupling, each band edge is moved as the coupling moves it in r²SCAN.", "Excitons absorb light below this gap: by some tens of meV in a covalent semiconductor, by up to several tenths of an eV in an oxide, and by 1 to 4 eV where molecular ions or separate groups, such as NO₂⁻ or VO₄³⁻, hold them.", "The DFT code gives the quasiparticle levels, and our own scripts extrapolate them in plane waves and k-points and interpolate them onto a denser mesh of k-points.", "Coordinates of k are in the reciprocal axes of the conventional cell."], "structure": {"cell": {"a": 11.126, "b": 11.202, "c": 5.23}, "sites": [["Sr", "4d", 0.161, 0, 0], ["La", "4e", 0, 0.3363, 0.0176], ["Al", "4c", 0.25, 0.25, 0.5092], ["Al", "4d", 0.357, 0, 0.547], ["Al", "4e", 0, 0.1431, 0.4715], ["O", "2a", 0, 0, 0.3463], ["O", "2b", 0, 0.5, 0.6904], ["O", "4d", 0.3664, 0, 0.215], ["O", "4e", 0, 0.1496, 0.8021], ["O", "8f", 0.1238, 0.2134, 0.3189], ["O", "8f", 0.2082, 0.3742, 0.6951]], "relaxed_in": "r²SCAN", "starting_structure": "a calculated one from the Materials Project"}, "values": {"band_gap_eV": 7.19, "gap_type": "indirect", "valence_top_at": "zone-boundary point k = (0, 1, 0.5)", "conduction_bottom_at": "Γ", "least_direct_gap_eV": 7.37, "least_direct_gap_at": "Γ", "numerical_error_eV": 0.09, "quasiparticle_weight_at_valence_top": 0.79, "quasiparticle_weight_at_conduction_bottom": 0.85, "gap_between_the_same_states_in_r²SCAN_eV": 5.11, "gap_between_the_same_states_with_bare_exchange_eV": 14.3, "band_gap_with_spin_orbit_eV": 7.18, "least_direct_gap_with_spin_orbit_eV": 7.37}, "ground_state": {"method": "r²SCAN", "program": "dft", "energy_above_hull_meV_per_atom": 2, "band_gap_eV": 5.1, "magnetic_order": "none"}, "notes_on_the_results": {"notes": ["On 16 k-points, with the screening and the empty bands cut off at 100 eV, G₀W₀'s gap is an unconverged 6.65 eV. Extrapolating the mesh, from 8 and 16 points, changes that by −0.01 eV. Extrapolating the basis, by runs with harder PAW files and cutoffs of up to 260 eV on a coarser mesh, and by a remainder that is fitted to higher cutoffs in small cells, changes it by +0.55 eV. The numerical error is about ±0.09 eV, mostly from the basis.", "Spin–orbit coupling changes r²SCAN's gap by under 0.02 eV."]}, "run_times": {"this_property": ["G₀W₀@r²SCAN quasiparticle energies with their ground state, 4 runs (24 atoms): from 21 s (2 k-points, 812 bands, 100 eV screening cutoff) to 94 s (8 k-points, 812 bands, 100 eV screening cutoff) on 4 vCPUs (Intel Xeon), summing to 4.1 min.", "G₀W₀@r²SCAN quasiparticle energies with their ground state, 2 runs (24 atoms): 57 s (2 k-points, 3,198 bands, 260 eV screening cutoff) and 58 s (16 k-points, 812 bands, 100 eV screening cutoff) on 16 vCPUs (AMD EPYC).", "r²SCAN single point with band energies (24 atoms, 24 k-points, bands at 3 k-points): 15 s on 4 vCPUs (Intel Xeon 6975P-C).", "r²SCAN+SOC single point with band energies (24 atoms, 24 k-points, with a search for the band edges over many further k-points): 32 s on 16 vCPUs (Intel Xeon).", "Together these used 57 vCPU-minutes."]}}